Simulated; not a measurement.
{"formula": "La3GaO", "space_group": "Pm-3m", "property": "surface energy and work function", "of": {"face": "(1 0 0)", "terminations": ["LaGa, with La2O at 2.49 Å beneath it as cut", "La2O, with LaGa at 2.49 Å beneath it as cut"]}, "method": {"name": "r²SCAN+rVV10 on a slab", "program": "dft", "known_error": "In our r²SCAN tests, work functions were 0.2 eV too low on average and up to 0.7 (37 faces of 16 crystals), and five elements' mean surface energies within 21% of measurement; compounds' are untested."}, "notes": ["The surface stress is rough: in our test on one face of a metal, it went from 0.8 to 1.9 N/m with the mesh and the thickness.", "The cut breaks 16.1 La–Ga (3.53 Å), 16.1 La–La (3.53 Å) and 4.0 La–O (2.49 Å) bonds per nm², for the two new faces together.", "The slab's two sides differ, so its energy and stress are their means, and any pair of numbers is in the order of the terminations.", "The slab is bare and stoichiometric. A learned potential (PET-OMat) chose its cut and starting positions, from which r²SCAN+rVV10 relaxed it, with its middle held. A reconstruction may have been missed, and no other thickness was tried."], "values": {"mean_surface_energy_J_per_m2": 1.01, "work_function_eV": [2.42, 2.77], "mean_tensile_surface_stress_averaged_over_directions_N_per_m": 1.2, "outer_atoms_move_out_from_slab_middle_A": [{"La": 0.05, "Ga": -0.45}, {"La": -0.02, "O": 0.06}]}, "structure": {"cell": {"a": 4.986}, "sites": [["La", "3c", 0, 0.5, 0.5], ["Ga", "1a", 0, 0, 0], ["O", "1b", 0.5, 0.5, 0.5]], "relaxed_in": "r²SCAN+rVV10", "starting_structure": "a calculated one, made by putting other elements into a structure from the Materials Project or the Crystallography Open Database and relaxing it with the learned potential PET-OMat", "slab": {"atoms": 15, "thickness_A": 15.0, "surface_cell": {"a": 4.99, "b": 4.99, "gamma": 90.0}}}, "ground_state": {"method": "r²SCAN+rVV10", "program": "dft", "energy_above_hull_meV_per_atom": 1, "magnetic_order": "none"}, "run_times": {"this_property": ["The learned potential PET-OMat, first guess at the structure, which DFT may not use (5 atoms): 9 s on 4 vCPUs (AMD EPYC).", "The learned potential PET-OMat, screening and relaxations of candidate slabs, 3 runs (at most 112 atoms): from 89 s (1 face) to 2.0 min (7 faces) on 16 vCPUs, summing to 5.1 min.", "r²SCAN+rVV10 relaxation in a fixed cell (15 atoms, 64 k-points, cell with vacuum, 4 steps): 42 s on 4 vCPUs (Intel Xeon 6975P-C).", "r²SCAN+rVV10 relaxation in a fixed cell, 3 runs (cell with vacuum): from 50 s (20 atoms, 48 k-points, 6 steps) to 6.3 min (50 atoms, 18 k-points, 9 steps) on 16 vCPUs (AMD EPYC), summing to 8.5 min.", "r²SCAN+rVV10 single point, 4 runs: from 28 s (5 atoms, 1,672 k-points) to 45 s (5 atoms, 1,472 k-points) on 4 vCPUs, summing to 2.5 min.", "r²SCAN+rVV10 single point, 4 runs: from 40 s (10 atoms, 920 k-points) to 3.6 min (50 atoms, 40 k-points, cell with vacuum) on 16 vCPUs (AMD EPYC), summing to 6.5 min.", "Together these used 5.6 vCPU-hours.", "These runs were for 4 cuts of its faces together."]}}